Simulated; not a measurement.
{"formula": "NbHTeS", "space_group": "R3m", "property": "effective masses", "method": {"name": "r²SCAN+rVV10 without spin–orbit coupling or phonons, as the bare bands' conductivity masses, averaged over each edge's carriers at 300 K", "program": "The DFT code and BoltzTraP2 26.3.1", "known_error": "In our tests against HSE06 with spin–orbit coupling, r²SCAN's mean masses were 8% off for the electrons of 12 semiconductors and 13% off for the holes of nine, which were mostly too light."}, "notes": ["A carrier's mass is the harmonic mean over directions.", "The distance to the next band is the least at one k-point, among the states within 0.1 eV of the edge.", "Spin–orbit coupling on its heavy atoms can change the masses markedly.", "Coordinates of k are in the reciprocal axes of the conventional cell.", "The remaining notes are on the crystal's structure and ground state.", "The gap in r²SCAN+rVV10 is typically 20 to 30% too narrow, by our tests.", "With spin–orbit coupling a gap in r²SCAN+rVV10 is usually too narrow, so it needn't be nearer the real one than the gap without."], "values": {"electron_mass_mₑ": 0.6, "electron_masses_by_direction_mₑ": {"in the ab plane": 0.63, "along c": 0.55}, "electron_density_of_states_mass_mₑ": 2.0, "effective_density_of_conduction_states_at_300_K_per_cm3": 6.9e+19, "conduction_bottom_at": "near k = (0.19, 0.19, 0)", "distance_to_the_next_conduction_band_eV": 0.93, "hole_mass_mₑ": 0.68, "hole_masses_by_direction_mₑ": {"in the ab plane": 0.61, "along c": 0.89}, "hole_density_of_states_mass_mₑ": 2.4, "effective_density_of_valence_states_at_300_K_per_cm3": 9.2e+19, "valence_top_at": "near k = (0.07, 0.02, 1.5)", "distance_to_the_next_valence_band_eV": 0.35}, "structure": {"cell": {"a": 3.462, "c": 20.462}, "sites": [["Nb", "3a", 0, 0, 0], ["H", "3a", 0, 0, 0.3407], ["Te", "3a", 0, 0, 0.7651], ["S", "3a", 0, 0, 0.591]], "relaxed_in": "r²SCAN+rVV10", "starting_structure": "a calculated one from the Alexandria database"}, "ground_state": {"method": "r²SCAN+rVV10", "program": "dft", "energy_above_hull_meV_per_atom": 8, "magnetic_order": "none"}, "run_times": {"this_property": ["r²SCAN+rVV10 single point with band energies, 7 runs (4 atoms, 196 k-points): from 10 s (bands at 80 k-points) to 37 s (bands at 320 k-points) on 4 vCPUs (Intel Xeon), summing to 2.3 min.", "BoltzTraP2, band interpolation and Boltzmann transport (4 atoms, 4 bands, 667 irreducible k-points): 46 s on 4 vCPUs (AMD EPYC).", "Together these used 12 vCPU-minutes."]}}